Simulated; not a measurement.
{"property": "XPS core-level shifts at a defect", "host": "crystalline InGaZnO₄, with Ga and Zn ordered in rows", "formula": "InGaZnO4", "space_group": "P2/m", "defect": "Al on a site of Ga next to an interstitial O", "symbol": "Al_Ga–O_i(+2)", "charge": 2, "series": ["Core-level shifts of Al in crystalline InGaZnO₄, with Ga and Zn ordered in rows", "Core-level shifts of the host's atoms around a guest on a site of Ga next to an interstitial O in crystalline InGaZnO₄, with Ga and Zn ordered in rows"], "method": "Every value is calculated by DFT, and not measured, in the plane-wave PAW program VASP 6.6.1. The cell has 168 sites, on a lattice from r²SCAN in our DFT code, with one mean-value k-point, a cutoff of 410 eV, a finer grid for the density than usual and the PAW files Al_GW, Ga_d_GW, In_d, O and Zn. The start is the lowest state of this charge in an earlier search of many sites, shapes and spins, in r²SCAN and HSE06. Its relaxation is in the meta-GGA r²SCAN, as a closed shell. That state's bonds, charges and core levels are used to choose at most three atoms, within 5.5 Å of the defect. On that structure, r²SCAN, the screened hybrid HSE06 and the GGA PBEsol give each one's binding energy as the difference of two total energies (ΔSCF), without and with a whole core hole. Its electron leaves the cell, the valence electrons relax, and the atoms and the other core electrons are held. The hole has no spin, and there is no spin–orbit coupling. Such an energy holds a constant of the PAW file, so only its shift is given, from a reference in the same supercell. Our own code aligns each cell with the perfect one by its far atoms' core levels, and takes out the potential of a charged defect's images, as Kumagai and Oba's point charges (Phys. Rev. B 89, 195205) in the crystal's calculated static permittivity. Bader charges are from critic2, with the smooth valence density summed in the whole density's basins, so they can differ from all-electron ones. The warm-ups start from neutral atoms' density, which in a charged cell draws a harmless warning from VASP's mixer (BRMIX).", "definitions": "A positive shift is to a higher binding energy. It's that between two peaks of one sample, with one Fermi level, in the limit of few defects. A defect that moves the Fermi level also moves all the peaks together, which isn't counted. A charged defect's own potential is counted, with no screening by free carriers or by a nearby defect of the other sign. The initial-state part is from the Kohn–Sham core level in the ground state, and the screening part is the rest, which is negative where the electrons screen the hole better than at the reference. The final state is the one that an SCF with a closed shell reached, and there are no satellites, widths or intensities. Few atoms lie beside a dilute defect, so a shift doesn't show that its peak could be seen. A small v is a vacancy.", "lab_check": "This method missed its lab check, whose mark was a mean miss of 25%. On 36 shifts of a host's atom with one or two known bonds changed, r²SCAN's mean miss was 0.63 eV, or 56% of the measured shifts' mean size (59% in HSE06 and 52% in PBEsol). Of the 34 that were measured at 0.3 eV or more, it gave 33 the right sign and 1 almost no shift, but it gave the smaller shift of Si–H in silicon the wrong sign. All are lines of O, C, Si, Ge or As, so no metal's line was checked, and none was measured at a lone defect in a bulk crystal. They are of the same bond at a surface, at an interface or in a film, where its strain, screening and charge differ. Our shift was too large in 13 of the 14 where our defect was charged (mostly O–H), and too small in 15 of the 22 where it was neutral. On 6 shifts between two forms of a guest, mostly in heavily doped or implanted samples, r²SCAN's mean miss was 2.55 eV (89%), with every sign right. Most of that miss is from two shifts in SiO₂ between forms of opposite charge, which it made about 2.5 times too large.", "known_error": "In our tests in r²SCAN, a cell about twice as large moved 35 shifts at 16 charged defects by a mean 0.02 eV (1.5% of their mean size) and at most 0.08, and 12 shifts at 6 neutral ones by a mean 0.04 eV (6%) and at most 0.15, at a deep defect in silicon. A cutoff of 600 eV with harder PAW files for the light elements moved 20 shifts by a mean 0.01 eV (0.7%). Like atoms' core levels in the perfect cells differ by up to 0.04 eV, and mostly by under 0.01, so a shift of under 0.1 eV means little. Searching 61 defects again, with three times the random moves, found a lower state at 7 of their 183 stable charges (4%).", "notes": ["In our tests on a few gas molecules, the frozen core of this PAW file for Al put two Al 2p shifts a mean 0.15 eV (12%) off all-electron ΔSCF's in PySCF."], "lines": [{"line": "Al 2p", "atom": "Al1", "which": "the defect's own Al", "neighbours_in_r²SCAN": "5 O at 1.77 to 1.99 Å", "Bader_charge_in_r²SCAN_e": 2.5, "against": "the line of Al_Ga(0) in the same crystal", "shift_eV": {"r²SCAN": 1.16, "HSE06": 1.21, "PBEsol": 1.08}, "agreement_between_methods": "The three methods agree on the sign. They span 0.13 eV, or 11% of their mean size.", "parts_in_r²SCAN_eV": {"initial_state": 1.13, "screening": 0.03}, "alignment_and_images_included_in_r²SCAN_eV": 0.55, "reference_sites_in_r²SCAN": [{"neighbours": "5 O at 1.80 to 2.08 Å", "Bader_charge_e": 2.5}]}, {"line": "O 1s", "atom": "O2", "which": "part of the defect itself, on no site of O's own or sharing one", "neighbours_in_r²SCAN": "2 O at 1.45 to 1.48 Å and 1 In at 2.31 Å", "Bader_charge_in_r²SCAN_e": -0.17, "against": "the mean line of O's sites in the perfect crystal", "no_value": {"r²SCAN": "With the core hole, the electrons didn't pass our tests of convergence."}}, {"line": "Zn 2p", "atom": "Zn11", "which": "the Zn whose bonds the defect changes most, or one of several such, which is on or near a site of its own, 2.8 Å from the nearest part of the defect", "neighbours_in_r²SCAN": "5 O at 1.94 to 2.29 Å", "Bader_charge_in_r²SCAN_e": 1.33, "against": "the line of Zn in the perfect crystal", "shift_eV": {"r²SCAN": 1.06, "HSE06": 1.09, "PBEsol": 0.98}, "agreement_between_methods": "The three methods agree on the sign. They span 0.11 eV, or 11% of their mean size.", "parts_in_r²SCAN_eV": {"initial_state": 1.07, "screening": -0.01}, "alignment_and_images_included_in_r²SCAN_eV": 0.52, "reference_sites_in_r²SCAN": [{"neighbours": "5 O at 1.97 to 2.34 Å", "Bader_charge_e": 1.33}]}], "structure_in_r²SCAN": {"shape": "One Al lies 0.43 Å from a 5-fold site of Ga, with 5 O at 1.77 to 1.99 Å. One O lies between the sites, with 2 O at 1.45 to 1.48 Å and 1 In at 2.31 Å. Those two atoms are 2.36 Å apart. Of the host's other atoms, these have drawn together: In–O from 3.38 to 2.43 Å.", "largest_force_eV_per_Å": 0.03, "triplet_above_the_closed_shell_at_this_structure_and_k_point_eV": 2.55, "nearest_and_most_shifted_atoms": {"columns": "atom, x, y and z (Å from the defect's middle), Bader charge (e), and initial-state shift (eV; Al 2p, In 3d, O 1s and Zn 2p) from its own site in the perfect crystal, or for one of the defect's own atoms from its reference", "rows": ["Al1 -0.458 -0.510 -0.962 +2.50 +1.13", "O2 0.458 0.511 0.962 -0.17 +5.46", "O3 -0.508 -0.569 1.029 -0.72 +3.10", "O4 1.066 0.392 -0.385 -0.77 +3.51", "O5 -0.255 -2.268 -0.950 -1.44 +0.48", "O6 -1.867 0.569 -0.949 -1.44 +0.48", "O7 -0.123 -0.308 -2.746 -1.42 +1.14", "In8 1.671 0.722 2.914 +1.95 +0.73", "O9 1.584 2.558 1.494 -1.26 +0.34", "O10 -0.250 1.516 3.380 -1.26 +0.68", "Zn11 1.456 2.641 -0.469 +1.33 +1.07", "O12 3.136 -0.262 1.529 -1.27 +0.46", "In13 -1.953 0.623 2.505 +1.94 +0.65", "Zn14 -0.253 -2.340 -3.243 +1.33 +0.71", "Zn15 -1.953 0.597 -3.240 +1.33 +0.72", "O16 -1.873 2.451 1.273 -1.29 +0.48", "Zn17 3.147 -0.385 -0.424 +1.33 +1.07", "O18 2.912 -0.315 -2.720 -1.29 +1.02", "O19 1.384 2.376 -2.744 -1.29 +0.99"]}, "references": {"Al_Ga(0)": "One Al lies on a 5-fold site of Ga, with 5 O at 1.80 to 2.08 Å."}, "primitive_cell_Å": ["6.6346 0.0248 0.0275", "-1.6479 2.8543 0.0000", "1.6985 0.9806 8.6074"], "supercell_matrix": [[-2, -3, 1], [0, 3, -1], [-1, -3, -1]], "nearest_image_Å": 13.2}, "run_times": ["r²SCAN relaxation in VASP, with core levels and a triplet's single point, 2 runs (168 to 169 atoms): 1,990 to 3,347 s each on 16 vCPUs (AMD EPYC).", "r²SCAN relaxation of the perfect cell in VASP, with core levels (168 atoms): 1,183 s on 16 vCPUs (AMD EPYC).", "r²SCAN single point in VASP, and its Bader charges in critic2, 3 runs (168 to 169 atoms): 760 to 1,697 s each on 16 vCPUs (AMD EPYC).", "r²SCAN single points without a core hole and with each, in VASP, from a semilocal warm-up, 4 runs (168 to 169 atoms): 1,094 to 5,255 s each on 16 vCPUs (AMD EPYC, Intel Xeon).", "HSE06 single point without a core hole, in VASP, from a semilocal warm-up, 3 runs (168 to 169 atoms): 2,919 to 4,202 s each on 16 vCPUs (AMD EPYC).", "HSE06 single point with a core hole, in VASP, from a semilocal warm-up, 8 runs (168 to 169 atoms): 2,747 to 4,267 s each on 16 vCPUs (AMD EPYC, Intel Xeon).", "PBEsol single points without a core hole and with each, in VASP, from a semilocal warm-up, 4 runs (168 to 169 atoms): 739 to 3,202 s each on 16 vCPUs (AMD EPYC, Intel Xeon).", "PBEsol single point without a core hole, in VASP, from a semilocal warm-up (168 atoms): 293 s on 16 vCPUs (AMD EPYC)."]}